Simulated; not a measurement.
{"fragment": "CH2CC(O)O", "formula": "C3H2O2", "face": "Ir(100)", "about": "Part of a network of reactions for the thermal atomic layer deposition of Ir on itself. The slab was cut from the crystal at rev-vdW-DF2's lattice (a = 3.859 Å), and is 7.7 Å thick, with its lowest 60% of atoms held. In rev-vdW-DF2 its surface energy is 22% above that of the lowest face that was tried, (111). In rev-vdW-DF2's tests of this slab with Cl, CO and an adatom, a finer k-mesh than the energies' moved an energy of adsorption by up to 0.009 eV (0.5%), a wider cell (where the site was the same) by 0.02 eV (0.9%), and more held layers by 0.06 eV (3.3%), where the percentages are of those energies' mean size. This face is as it was cut. A real clean Ir(100) takes on a denser, nearly hexagonal top layer, which many adsorbates undo, and which wasn't calculated.", "method": "Plane-wave PAW DFT. rev-vdW-DF2 made the structures and vibrations, from starts that learned potentials proposed, and r²SCAN+rVV10, optB88-vdW and RPBE are single points on those structures. optB88-vdW is close kin to rev-vdW-DF2, so their agreement shows little, and RPBE has no dispersion, so it binds large fragments too weakly. A star marks what is adsorbed. Each fragment is alone in its cell on a clean face, where a film that grows is crowded and rough. Energies are electronic, with no zero-point energy unless they say so. The slab is Ir80, with its lowest 48 atoms held, in a cell of 1.19 nm² by 25 Å, with a dipole correction. Its k-mesh is 2×2 shifted for structures and 3×3 shifted for energies, which are extrapolated from a Gaussian smearing of 0.2 eV. Each energy had a search for lower electronic states. rev-vdW-DF2's also tested for a magnet, and the other methods have spin only where it found one. Free molecules and solids were relaxed in rev-vdW-DF2 too, in cells and meshes of their own, and each method has one cutoff for them and the slab. Atoms count as bonded within 1.22 times the sum of their covalent radii plus 0.1 Å, and hollows of different stacking aren't told apart. Wavenumbers are with the slab held still, so by the reduced mass the stretch of a bond to one of its atoms is too low, by up to about half where that atom is much the lighter.", "search": "The learned potential PET-MAD relaxed 112 starts, which were made by docking it at random sites. It then tried 96 changes to the lowest. Another learned potential relaxed 144 more starts. DFT relaxed 4 of the proposed structures.", "known_errors": ["Against 9 binding energies of H, O and small molecules on Ru, Rh and Ir, derived from measurements, the mean absolute error was 0.33 eV (29% of the mean size) in rev-vdW-DF2, 0.49 (43%) in r²SCAN+rVV10, 0.33 (29%) in optB88-vdW and 0.29 (25%) in RPBE. In rev-vdW-DF2, all of them were too strong. RPBE's error is mostly that of NH₃ and two alkanes, which it binds too weakly or not at all. In rev-vdW-DF2, 7 differences between them of over 0.2 eV (0.61 on average) were 25% off, and 100% had the right sign. So rev-vdW-DF2 missed our pass mark (0.2 eV and 25%, with differences under 50% off and 85% right in sign). Trends between faces are barely tested. No measured case had a halogen, a precursor or a large ligand, or was on Mo or a compound.", "A random 75 early fragments were searched again, about three times as hard and from another seed. In rev-vdW-DF2 that found a state over 0.1 eV lower (3% of a mean formation energy) in 6 of them, by at most 0.8 eV. The larger ones among them had had about 50 to 65 starts on PET-MAD, where later ones have 112."], "first_starts_that_became_something_else_on_PET-MAD": {"cyclo[C(CH2)C(O)O]*": 1}, "formation_energy_eV": {"reaction": "3 CH4(g) + 2 H2O(g) → CH2CC(O)O* + 7 H2(g)", "rev-vdW-DF2": 3.13, "r²SCAN+rVV10": 3.36, "optB88-vdW": 3.08, "RPBE": 4.71, "range": "1.63 eV, 46% of their mean size (0.28 eV without RPBE)", "signs": "agree"}, "in_rev-vdW-DF2": {"bonded": "C to 1 Ir; C to 2 Ir; O to 2 Ir", "bonds_to_the_slab_Å": {"C1–Ir(s)": [2.2], "C4–Ir(s)": [2.05, 2.12], "O7–Ir(s)": [2.1, 2.14]}, "own_bonds_Å": {"C1–H2": 1.09, "C1–H3": 1.1, "C1–C4": 1.44, "C4–C5": 1.5, "C5–O6": 1.2, "C5–O7": 1.4}, "bader_charge_e": -0.75, "bader_charges_e": {"C1": -0.11, "H2": 0.08, "H3": 0.05, "C4": -0.23, "C5": 1.47, "O6": -1.06, "O7": -0.94}, "work_function_eV": {"clean": 5.81, "with_it": 5.99}, "d_band_centre_of_the_bonded_atoms_when_clean_eV": -2.02, "largest_move_of_a_slab_atom_Å": 0.14, "wavenumbers_cm-1": "53 130 236 262 301 326 338 408 552 674 718 720 797 932 945 1055 1221 1392 1731 2882 3057", "poses_and_their_eV_above_it_on_the_structures_mesh": [["C to 1 Ir; C to 2 Ir; O to 2 Ir", 0.0], ["C to 1 Ir (×2); C to 2 Ir; O to 1 Ir (×2)", 0.03], ["C to 1 Ir; C to 2 Ir; O to 1 Ir", 0.26], ["C to 2 Ir (×2); H to 1 Ir; O to 2 Ir", 0.41]], "structure_Å": "C1 0.00 0.00 2.07; H2 -0.72 0.22 2.86; H3 0.36 -1.04 2.07; C4 0.88 1.04 1.61; C5 0.87 2.33 2.38; O6 0.86 2.41 3.58; O7 0.86 3.49 1.60; Ir(s) -0.61 0.82 0.12; Ir(s) 2.22 0.82 0.09; Ir(s) -0.61 3.59 0.06; Ir(s) 2.27 3.59 0.05"}, "run_times": ["a search for a fragment's poses with the learned potential PET-MAD (87 atoms): 551 s on 16 vCPUs (Intel Xeon).", "relaxations with a learned potential, and not DFT (87 atoms): 22 s on one shared H100.", "rev-vdW-DF2 relaxation of a slab, 5 runs (80 to 87 atoms): 58 to 394 s each on 16 vCPUs (AMD EPYC, Intel Xeon).", "rev-vdW-DF2 single point on a slab, with a search for lower electronic states, 4 runs (80 to 87 atoms): 29 to 994 s each on 16 vCPUs (AMD EPYC, Intel Xeon).", "r²SCAN+rVV10 single point on a slab, with a search for lower electronic states, 2 runs (80 to 87 atoms): 193 to 262 s each on 16 vCPUs (AMD EPYC).", "optB88-vdW single point on a slab, with a search for lower electronic states, 2 runs (80 to 87 atoms): 49 to 106 s each on 16 vCPUs (AMD EPYC, Intel Xeon).", "RPBE single point on a slab, with a search for lower electronic states, 2 runs (80 to 87 atoms): 56 to 160 s each on 16 vCPUs (AMD EPYC).", "rev-vdW-DF2 force constants of an adsorbate by finite differences in the DFT code, 2 runs (87 atoms): 821 to 1,660 s each on 16 vCPUs (Intel Xeon)."]}